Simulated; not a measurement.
{"formula": "CaY2AgAu2In3", "space_group": "Amm2", "property": "relaxed structure and formation energy", "method": {"name": "r²SCAN", "program": "our DFT code", "known_error": "On alloys and other crystals with few anions or none in our tests, it missed measured formation enthalpies by 0.05 eV per atom and volumes by 1.5% on average. Its competing phases and elements may have used any of our builds. Put on one zero, their energies agreed within 0.13 meV per atom in nine of ten, but about one magnetic run in fifty ended in another state."}, "notes": ["A learned potential took the relaxation's first steps, and DFT finished it. No distortion of lower symmetry was looked for, except any that an order of spins or orbitals brings, so the crystal may be unstable against one.", "The values with spin–orbit coupling rest on a further run, with no atom moved. All the others leave it out. In our tests on six compounds, our DFT code and VASP differed by 0.01 eV per atom on average in the coupling's effect on the formation energy.", "The hull is built from a list of measured and predicted phases of these elements, in the same method. Most of those were relaxed by a learned potential and then loosely by DFT, which in a few left the potential's cell as it was.", "In our tests the cohesive energies of 22 transition metals missed by 0.4 eV per atom on average, and a compound carries its elements' errors in proportion.", "The states at the Fermi level are averaged over about 0.1 eV.", "A label such as In1 counts that element's sites, in the structure's order.", "Our list of phases has no other structure of this formula, so none was compared."], "values": {"formation_energy_eV_per_atom": -0.729, "energy_above_hull_meV_per_atom": 4, "cohesive_energy_eV_per_atom": 3.76, "band_gap_eV": 0.0, "states_at_fermi_level_per_eV_per_atom": 0.42, "unenhanced_sommerfeld_coefficient_mJ_per_K2_per_mol_of_atoms": 1.0, "density_g_per_cm3": 8.52, "volume_Å3_per_atom": 23.05, "magnetic_order": "none", "formation_energy_with_spin_orbit_eV_per_atom": -0.745, "band_gap_with_spin_orbit_eV": 0.0, "states_at_fermi_level_with_spin_orbit_per_eV_per_atom": 0.43, "dimensions_of_bonding": 3, "is_polar": true, "nearest_neighbours_Å": {"Ag–In": 2.82, "Au–In": 2.91, "Y–Au": 3.05, "Ca–Au": 3.11}, "neighbours": {"Ca": "4 Au at 3.11 Å, 1 Ag at 3.21 Å and 6 In (2 at 3.24 and 4 at 3.39 Å)", "Y": "4 Au (2 at 3.05 and 2 at 3.06 Å), 1 Ag at 3.19 Å and 6 In (2 at 3.25 and 4 at 3.42 Å)", "Ag": "6 In (2 at 2.82 and 4 at 2.84 Å), 2 Y at 3.19 Å and 1 Ca at 3.21 Å", "Au": "3 In (1 at 2.91 and 2 at 2.95 Å), 4 Y (2 at 3.05 and 2 at 3.06 Å) and 2 Ca at 3.11 Å", "In1": "2 Ag at 2.82 Å, 2 Au at 2.95 Å, 2 Ca at 3.24 Å and 4 Y at 3.42 Å", "In2": "2 Ag at 2.84 Å, 2 Au at 2.91 and 2.95 Å, 4 Y (2 at 3.25 and 2 at 3.42 Å) and 2 Ca at 3.39 Å"}, "shortest_distances_of_other_pairs_Å": {"In–In": 3.55, "Ca–Ca": 3.88, "Y–Y": 3.88, "Ag–Ag": 3.88, "Au–Au": 3.88}, "lowest_mixture_of_other_formulas": [{"formula": "Y3AgAu2In3", "space_group": "P-62m", "share_of_atoms": 0.667, "formation_energy_eV_per_atom": -0.769, "structure_is_from": "OQMD"}, {"formula": "CaAuIn", "space_group": "Pnma", "share_of_atoms": 0.222, "formation_energy_eV_per_atom": -0.765, "structure_is_from": "the Materials Project"}, {"formula": "CaAgIn", "space_group": "Pnma", "share_of_atoms": 0.111, "formation_energy_eV_per_atom": -0.455, "structure_is_by_analogy": true}], "energy_above_that_mixture_meV_per_atom": 4}, "structure": {"cell": {"a": 3.88, "b": 13.624, "c": 7.848}, "sites": [["Ca", "2a", 0, 0, 0], ["Y", "4d", 0, 0.2038, 0.3907], ["Ag", "2a", 0, 0, 0.5914], ["Au", "4e", 0.5, 0.1695, 0.0964], ["In", "2b", 0.5, 0, 0.3299], ["In", "4e", 0.5, 0.1302, 0.7267]], "relaxed_in": "r²SCAN", "before_relaxation": {"source": "a calculated one from the Open Quantum Materials Database", "space_group": "Amm2", "cell": {"a": 3.94, "b": 13.685, "c": 7.868}, "sites": [["Ca", "2a", 0, 0, 0], ["Y", "4d", 0, 0.2033, 0.3908], ["Ag", "2a", 0, 0, 0.5933], ["Au", "4e", 0.5, 0.1686, 0.0961], ["In", "2b", 0.5, 0, 0.3323], ["In", "4e", 0.5, 0.131, 0.7257]]}}, "notes_on_the_results": {"notes": ["The formation energy is relative to fcc Ca, hcp Y (ferromagnetic in r²SCAN, unlike the real metal; the moments lower that metal by about 40 meV per Y atom), fcc Ag, fcc Au and tetragonal In.", "No lower state came from starting with parallel or opposed spins."]}, "run_times": {"relaxation_and_ground_state": ["The learned potential PET-MAD, first guess at the structure, which DFT may not use (9 atoms): 12 s on 4 vCPUs (AMD EPYC).", "Our DFT code, r²SCAN single point, 7 runs (9 atoms): from 14 s (168 k-points, light settings) to 36 s (480 k-points) on 4 vCPUs (AMD EPYC), summing to 2.6 min.", "Our DFT code, r²SCAN single point, 5 runs (spin-polarised, light settings): from 9 s (9 atoms, 168 k-points) to 23 s (18 atoms, 84 k-points) on 16 vCPUs (AMD EPYC), summing to 94 s.", "Our DFT code, r²SCAN relaxation, 2 runs (9 atoms): 17 s (180 k-points, 6 steps) and 22 s (480 k-points, 5 steps) on 16 vCPUs (AMD EPYC).", "Our DFT code, r²SCAN single point with band energies (9 atoms, 210 k-points, bands at 202 k-points): 21 s on 16 vCPUs (AMD EPYC).", "Our DFT code, r²SCAN single point with density of states (9 atoms, 96 k-points, 768-point k-mesh for the density of states): 15 s on 16 vCPUs (AMD EPYC).", "Our DFT code, r²SCAN+SOC single point with density of states (9 atoms, 96 k-points, 768-point k-mesh for the density of states): 42 s on 16 vCPUs (AMD EPYC).", "Together these used 68 vCPU-minutes."]}}